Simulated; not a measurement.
{"formula": "Bi2MgCoO6", "space_group": "P2_1/c", "property": "electric field gradients and quadrupole couplings", "method": {"name": "r²SCAN+U (U = 2.3 eV on Co)", "program": "dft", "known_error": "In our tests on 74 crystals, none a known magnet or with a U, 83 quadrupole couplings lay typically 10% from the measured ones, but small ones can be far off, and in four salts with nearly degenerate d orbitals Fe's Mössbauer splittings were mostly 1.6 to 3 times too large."}, "notes": ["The gradients are for atoms at rest. Vzz is the tensor's principal value of largest size. A coupling is the size of eQVzz/h, for the isotope's tabulated quadrupole moment Q (Stone, IAEA, INDC(NDS)-0833, 2021, and for Bi arXiv:2503.19488). A site's number counts its element's sites in the structure's order. The gradients are calculated with harder PAW data than usual, which can change the gradients at elements other than Bi by about a tenth.", "Spin–orbit coupling is left out, which can move the gradients at and beside Bi. In our tests it moved some heavy elements' by next to nothing, and Bi's in Bi₂Se₃ by over half.", "The gradients are those of the magnetic state, whose order, uneven filling of the orbitals or slight distortion can give a site a gradient or an asymmetry that the structure's symmetry forbids. Where it makes a site's atoms differ, the largest is given. An NQR line leaves out the hyperfine field of that order, which would split it.", "The remaining notes are on the crystal's structure and ground state.", "r²SCAN+U can choose the wrong magnetic order, or give one to a crystal that really has none."], "caution": "Some of these results are doubtful; see the notes after them.", "values": {"sites": {"Bi": {"Vzz_1e21_V_per_m2": -12.6, "asymmetry": 0.34, "Vzz_axis": "at 53° to its shortest bond (to O)", "isotope": "209Bi", "quadrupole_coupling_size_MHz": 128, "highest_NQR_line_MHz": 21.2}, "Mg": {"Vzz_1e21_V_per_m2": 0.45, "asymmetry": 0.78, "isotope": "25Mg", "quadrupole_coupling_size_MHz": 2.17, "highest_NQR_line_MHz": 0.596}, "Co": {"Vzz_1e21_V_per_m2": -0.98, "asymmetry": 0.77, "isotope": "59Co", "quadrupole_coupling_size_MHz": 9.96, "highest_NQR_line_MHz": 2.0}, "O1": {"Vzz_1e21_V_per_m2": 3.27, "asymmetry": 0.19, "isotope": "17O", "quadrupole_coupling_size_MHz": 2.02, "highest_NQR_line_MHz": 0.603}, "O2": {"Vzz_1e21_V_per_m2": 4.11, "asymmetry": 0.53, "isotope": "17O", "quadrupole_coupling_size_MHz": 2.55, "highest_NQR_line_MHz": 0.728}, "O3": {"Vzz_1e21_V_per_m2": -4.73, "asymmetry": 0.72, "isotope": "17O", "quadrupole_coupling_size_MHz": 2.93, "highest_NQR_line_MHz": 0.812}}}, "structure": {"cell": {"a": 5.305, "b": 5.614, "c": 9.285, "beta": 124.82}, "sites": [["Bi", "4e", 0.2335, 0.0582, 0.7433], ["Mg", "2a", 0, 0, 0], ["Co", "2d", 0.5, 0, 0.5], ["O", "4e", 0.1609, 0.184, 0.4607], ["O", "4e", 0.2612, 0.7142, 0.4477], ["O", "4e", 0.3573, 0.0348, 0.2604]], "relaxed_in": "r²SCAN+U (U = 2.3 eV on Co)", "starting_structure": "a calculated one from the Alexandria database"}, "ground_state": {"method": "r²SCAN+U", "program": "dft", "energy_above_hull_meV_per_atom": 76, "magnetic_order": "ferromagnetic"}, "notes_on_the_results": {"notes": ["By Löwdin's projections, Bi's p orbital along the axis of Vzz holds 0.56 electrons, and the two across it 0.54 each on average. These counts move charge from anions to cations, so they compare only between sites with like neighbours, and to about 0.03 electron. In our tests an imbalance of under 0.2 electron followed the gradient poorly.", "At Mg, Co, O1, O2 and O3, a coarser mesh of k-points may change the gradient by up to a quarter, or by 0.04 × 10²¹ V/m² where it is small.", "The remaining notes are on the crystal's structure and ground state.", "The crystal comes out as a metal with its U, which suits insulators: a U favours moments, and an order of charges or orbitals that would open a gap can be missed."]}, "run_times": {"this_property": ["r²SCAN+U single point with electric field gradients, 2 runs (20 atoms, spin-polarised, 800 eV cutoff): 3.9 min (392 k-points) and 17 min (840 k-points) on 16 vCPUs (AMD EPYC).", "r²SCAN+U single point (20 atoms, 392 k-points, spin-polarised): 2.6 min on 16 vCPUs (AMD EPYC).", "Together these used 6.4 vCPU-hours."]}}